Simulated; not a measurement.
{"formula": "Sc2Si2O7", "space_group": "C2/m", "property": "Raman spectrum", "method": {"name": "harmonic modes at Γ, from force constants, Born charges and Raman tensors by perturbation theory in r²SCAN, with Placzek's formula for a powder's areas at 532 nm and 300 K, off resonance", "program": "The DFT code, with our own scripts for the modes, their symmetries and their areas", "known_error": "In our tests on 40 insulators, half of 110 measured Raman lines were met within 1.4%, and nine in ten within 7%; the line of largest area was the one that is measured strongest in 8 of 10 crystals (whose spectra we took from memory), and no efficiency was set against a measured one."}, "notes": ["Strongest means of largest area. Widths aren't calculated, and a narrow line may stand taller.", "The remaining notes are on the crystal's structure and ground state.", "The gap in r²SCAN is typically 20 to 30% too narrow, by our tests."], "caution": "Some of these results are doubtful; see the notes after them.", "values": {"lines_allowed_by_symmetry": 15, "strongest_line_cm-1": 422, "strongest_line_percent_of_area": 18, "strongest_line_efficiency_1e-9_per_cm_per_sr": 31, "total_efficiency_1e-9_per_cm_per_sr": 170, "lines": [{"frequency_cm-1": 200, "symmetry": "Bg", "area_percent_of_strongest": 20, "kinetic_energy_and_motion": "O 54%, Sc 42%"}, {"frequency_cm-1": 343, "symmetry": "Ag", "area_percent_of_strongest": 33, "kinetic_energy_and_motion": "O 51%, Sc 47%"}, {"frequency_cm-1": 390, "symmetry": "Bg", "area_percent_of_strongest": 91, "kinetic_energy_and_motion": "O 89%; bends Si₂O₇ groups"}, {"frequency_cm-1": 422, "symmetry": "Bg", "area_percent_of_strongest": 100, "kinetic_energy_and_motion": "O 81%, Sc 17%; turns Si₂O₇ groups"}, {"frequency_cm-1": 440, "symmetry": "Ag", "area_percent_of_strongest": 93, "kinetic_energy_and_motion": "O 82%, Si 17%; bends Si₂O₇ groups"}, {"frequency_cm-1": 928, "symmetry": "Bg", "area_percent_of_strongest": 84, "kinetic_energy_and_motion": "O 61%, Si 38%; stretches Si–O antisymmetrically"}, {"frequency_cm-1": 929, "symmetry": "Ag", "area_percent_of_strongest": 28, "kinetic_energy_and_motion": "O 69%, Si 31%; stretches Si–O antisymmetrically"}, {"frequency_cm-1": 944, "symmetry": "Ag", "area_percent_of_strongest": 31, "kinetic_energy_and_motion": "O 74%, Si 26%; stretches Si–O"}], "other_lines_cm-1": [188, 250, 274, 388, 504, 539, 686], "optical_modes_by_where_symmetry_allows_them": {"Raman": "8Ag + 7Bg", "infrared": "6Au + 9Bu"}, "mean_electronic_permittivity": 3.33}, "structure": {"cell": {"a": 6.514, "b": 8.499, "c": 4.688, "beta": 102.8}, "sites": [["Sc", "4g", 0, 0.3097, 0], ["Si", "4i", 0.224, 0, 0.408], ["O", "2c", 0, 0, 0.5], ["O", "4i", 0.3939, 0, 0.7205], ["O", "8j", 0.236, 0.1576, 0.2132]], "relaxed_in": "r²SCAN", "starting_structure": "a measured one from the Crystallography Open Database"}, "ground_state": {"method": "r²SCAN", "program": "dft", "energy_above_hull_meV_per_atom": 0, "magnetic_order": "none"}, "notes_on_the_results": {"notes": ["Of the 15 lines, 8 are described in full. What is described has about 86% of the area, and takes in the 8 strongest.", "The line at 440 cm⁻¹ is 93% as strong as the strongest, so a small error could make them change places.", "A separate calculation of its harmonic spectrum, by frozen waves, found no imaginary mode at its own wavevectors."]}, "run_times": {"this_property": ["r²SCAN DFPT Γ-point phonons, permittivity and Born charges with their ground state (11 atoms, 80 k-points): 2.6 min on 16 vCPUs (Intel Xeon).", "r²SCAN DFPT Raman tensors and χ⁽²⁾ with their ground state (11 atoms, 36 k-points, 4×4×4 k-mesh for the field's response in a reduced basis): 1.8 min on 16 vCPUs (AMD EPYC).", "Together these used 69 vCPU-minutes."]}}